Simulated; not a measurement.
{"formula": "Y2ScB6", "space_group": "Pbam", "property": "plasma frequency and Fermi velocity", "method": {"name": "r²SCAN", "program": "The DFT code and BoltzTraP2 26.3.1", "known_error": "In our tests on 28 metals, its plasma frequencies missed the measured ones by 13% in the median and were mostly too high, most of all in the magnets Fe and FeSn, at 1.7 and 2.6 times the measured."}, "notes": ["BoltzTraP2 interpolated the bands from 1578 irreducible k-points. The sums over the Fermi surface are at 300 K, without spin–orbit coupling. The plasma frequency is Drude's, unscreened. All electrons are taken to have one mean free path λ, which isn't calculated. Correlations that make electrons heavier are left out."], "structure": {"cell": {"a": 9.4, "b": 11.741, "c": 3.789}, "sites": [["Y", "4g", 0.0583, 0.1261, 0], ["Y", "4g", 0.183, 0.4117, 0], ["Sc", "4g", 0.1368, 0.6773, 0], ["B", "4h", 0.0241, 0.2888, 0.5], ["B", "4h", 0.0492, 0.5632, 0.5], ["B", "4h", 0.1045, 0.9694, 0.5], ["B", "4h", 0.1301, 0.8168, 0.5], ["B", "4h", 0.2066, 0.2377, 0.5], ["B", "4h", 0.2493, 0.0772, 0.5]], "relaxed_in": "r²SCAN", "starting_structure": "a calculated one from the Open Quantum Materials Database"}, "values": {"plasma_frequency_eV": 2.57, "rms_fermi_velocity_1e5_m_per_s": 2.89, "resistivity_times_mean_free_path_1e-16_ohm_m2": 23.9, "lowest_plasma_frequency_eV": 2.18, "highest_plasma_frequency_eV": 3.12, "resistivity_times_mean_free_path_along_best_axis_1e-16_ohm_m2": 19.6, "resistivity_times_mean_free_path_along_worst_axis_1e-16_ohm_m2": 32.3}, "ground_state": {"method": "r²SCAN", "program": "dft", "energy_above_hull_meV_per_atom": 93, "magnetic_order": "none"}, "notes_on_the_results": {"notes": ["The plasma frequency is 3.12 eV along c, 2.30 along a and 2.18 along b, with a root mean square of 2.57. On their own k-mesh, these sums have 0.35 states per eV and atom at the Fermi level.", "The resistivity times λ is 19.6 × 10⁻¹⁶ Ω m² along c, 23.0 along a and 32.3 along b, with a harmonic mean of 23.9."]}, "run_times": {"this_property": ["r²SCAN single point with band energies, 10 runs (36 atoms, 126 k-points): from 17 s (bands at 99 k-points) to 1.9 min (bands at 789 k-points) on 16 vCPUs, summing to 11 min.", "BoltzTraP2, band interpolation and Boltzmann transport, 5 runs (36 atoms, 10 bands): from 2 s (44 irreducible k-points) to 13 s (1,578 irreducible k-points) on 4 vCPUs (AMD EPYC), summing to 25 s.", "Together these used 2.9 vCPU-hours."]}}